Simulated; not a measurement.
{"formula": "Sc3ZnN", "space_group": "Pm-3m", "property": "surface energy and work function", "of": {"face": "(1 1 1)", "termination": "half a plane of N, with Sc3Zn at 1.27 Å beneath it as cut"}, "method": {"name": "r²SCAN on a slab", "program": "dft", "known_error": "In our r²SCAN tests, work functions were 0.2 eV too low on average and up to 0.7 (37 faces of 16 crystals), and five elements' mean surface energies within 21% of measurement; compounds' are untested."}, "notes": ["The surface stress is rough: in our test on one face of a metal, it went from 0.8 to 1.9 N/m with the mesh and the thickness.", "The cut leaves half of one plane on each side, and a face that ends in a whole plane can have very different values.", "The cut breaks 18.0 Sc–Sc (3.10 Å), 18.0 Sc–Zn (3.10 Å) and 9.0 Sc–N (2.19 Å) bonds per nm², for the two new faces together.", "The slab is bare and stoichiometric. A learned potential (PET-OMat) chose its cut and starting positions, from which r²SCAN relaxed it, with its middle held. A reconstruction may have been missed, and no other thickness was tried."], "caution": "The crystal's structure or ground state is in some doubt; see the notes after the results.", "structure": {"cell": {"a": 4.387}, "sites": [["Sc", "3c", 0, 0.5, 0.5], ["Zn", "1a", 0, 0, 0], ["N", "1b", 0.5, 0.5, 0.5]], "relaxed_in": "r²SCAN", "starting_structure": "a calculated one, made by putting other elements into a structure from the Materials Project or the Crystallography Open Database and relaxing it with the learned potential PET-OMat", "slab": {"atoms": 60, "thickness_A": 15.2, "surface_cell": {"a": 6.2, "b": 10.75, "gamma": 90.0}}}, "values": {"surface_energy_J_per_m2": 2.05, "work_function_eV": 4.31, "tensile_surface_stress_averaged_over_directions_N_per_m": -0.1, "outer_atoms_move_out_from_slab_middle_A": {"N": -0.36}}, "ground_state": {"method": "r²SCAN", "program": "dft", "energy_above_hull_meV_per_atom": 11, "magnetic_order": "none"}, "notes_on_the_results": {"notes": ["Another cut of this face gives 2.07 J/m², as the mean of its two sides.", "The remaining notes are on the crystal's structure and ground state.", "The crystal lies 11 meV per atom above another structure of this formula, one from OQMD in space group R-3c."]}, "run_times": {"this_property": ["The learned potential PET-OMat, first guess at the structure, which DFT may not use (5 atoms): 8 s on 4 vCPUs (Intel Xeon).", "The learned potential PET-OMat, screening and relaxations of candidate slabs, 3 runs (at most 112 atoms): from 38 s (1 face) to 2.5 min (7 faces) on 16 vCPUs, summing to 4.2 min.", "r²SCAN relaxation in a fixed cell (20 atoms, 81 k-points, cell with vacuum, 5 steps): 1.8 min on 4 vCPUs (Intel Xeon Platinum 8488C).", "r²SCAN relaxation in a fixed cell, 3 runs (cell with vacuum): from 25 s (25 atoms, 54 k-points, 5 steps) to 3.3 min (60 atoms, 24 k-points, 8 steps) on 16 vCPUs, summing to 4.2 min.", "r²SCAN single point, 4 runs: from 22 s (5 atoms, 2,535 k-points) to 69 s (20 atoms, 169 k-points, cell with vacuum) on 4 vCPUs (Intel Xeon), summing to 3.0 min.", "r²SCAN single point, 4 runs: from 35 s (30 atoms, 81 k-points, cell with vacuum) to 2.4 min (60 atoms, 54 k-points, cell with vacuum) on 16 vCPUs (Intel Xeon), summing to 4.8 min.", "Together these used 3.8 vCPU-hours.", "These runs were for 4 cuts of its faces together."]}}